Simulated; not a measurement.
{"formula": "HfZr5In2", "space_group": "Pbam", "property": "optical response and colour of a metal", "method": {"name": "r²SCAN", "program": "dft", "known_error": "In our tests on 21 metals, its reflectance near 633 nm missed the measured one by 4 percentage points in the median, but by 19 to 28 in copper, TiN and AuAl₂, and in an earlier test by 38 in VN."}, "notes": ["The spectrum is that of independent particles, without local fields or spin–orbit coupling. The free electrons' damping isn't calculated, but taken as 0.1 eV. The transitions between bands are smeared by 0.1 eV, and their lifetimes, which would smooth peaks and dips, are left out.", "A reflectance is a flat surface's at normal incidence, and the colour is that of its mirror reflection in daylight. They and ε are means over polarisations. The film is free-standing and has that mean ε, and the sunlight is AM1.5G. The sphere is far smaller than the wavelength, and a value for a range is a mean over photon energy.", "The lowest plasmon is taken as the first energy at which ε₁ rises through zero with an ε₂ under 2, or under 5 if that zero is sharp. The strongest peak of energy loss can lie far higher. Over 8 eV ε₁ often grazes zero, so the plasmon can be many eV wide, and another zero could have counted. Its energy hasn't been tested against measurement."], "values": {"unscreened_plasma_energy_of_free_electrons_eV": 3.5, "polarisation_of_plasmon_and_onset": "none, as they are those of the mean ε", "lowest_plasmon_eV": 15.92, "interband_onset_eV": null, "reflectance_percent": {"450 nm": 53, "550 nm": 56, "633 nm": 58, "650 nm": 57}, "permittivity_at_633_nm": {"ε1": -3.0, "ε2": 22}, "interband_ε2": {"0.5 eV": 63, "0.75 eV": 64, "1 eV": 51, "1.25 eV": 40, "1.5 eV": 30, "2 eV": 21, "3 eV": 15, "5 eV": 5.3}, "plasmonic_quality_−ε1/ε2_at_633_nm": 0.14, "colour_CIELAB": {"L*": 80, "a*": 0, "b*": 2, "C*": 2}, "sunlight_absorbed_by_an_opaque_piece_percent": 38, "daylight_through_a_10_nm_film_percent": 22, "width_of_hyperbolic_range_eV": 0.0, "absorption_of_a_small_sphere_in_water_um2_per_um3": {"400 to 700 nm": 15, "700 to 1350 nm": 4.4}, "mean_interband_ε2_from_800_to_2500_nm": 50}, "structure": {"cell": {"a": 6.301, "b": 12.606, "c": 4.459}, "sites": [["Hf", "2a", 0, 0, 0], ["Zr", "2c", 0, 0.5, 0], ["Zr", "4g", 0.0002, 0.249, 0], ["Zr", "4h", 0.249, 0.8757, 0.5], ["In", "4h", 0.2507, 0.6248, 0.5]], "relaxed_in": "r²SCAN", "starting_structure": "a calculated one from the Alexandria database"}, "ground_state": {"method": "r²SCAN", "program": "dft", "energy_above_hull_meV_per_atom": 3, "magnetic_order": "none"}, "notes_on_the_results": {"notes": ["The mean ε₁ first rises through zero at 0.56 eV, but with an ε₂ of 68 that is too damped to count as a plasmon. The lowest zero that is sharp, or has little loss, is the plasmon at 15.92 eV.", "Up to 8 eV, the mean ε₂ of the transitions between bands has local peaks of 13 at 4.0 eV and 10 at 6.9 eV. It is already over 1 at 0.3 eV, the lowest energy that is looked at, so no onset is given. A clear window, in which it stays under 1 just above the plasmon, is looked for only where the plasmon lies under 5 eV.", "The absorption of a small sphere of it in water has no strong, clear peak between 0.5 and 5 eV, but rises to 98 μm² per μm³ by 5 eV. The sphere's plasmon needs ε₁ near −3.5 and a small ε₂.", "From 6.66 eV to 6.74 eV, ε₁ is negative for one polarisation and positive for another, and that is the widest of several such stretches. But to count as hyperbolic it has to be larger in size than ε₂ in both, and no such range is 0.05 eV wide. Within that stretch it comes nearest at 6.69 eV, where ε is −0.36 + 9.8i along a, −0.04 + 9.8i along b and 0.35 + 9.1i along c."]}, "run_times": {"this_property": ["r²SCAN single point with independent-particle optics (16 atoms, 180 k-points, 90-point k-mesh for the optics, 274 bands, k·p interpolation between the k-points): 60 s on 16 vCPUs (AMD EPYC)."]}}